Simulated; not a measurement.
{"formula": "MgSnAs2", "space_group": "I-42d", "property": "lattice thermal conductivity", "of": {"temperature_K": 300}, "method": {"name": "the phonons' Boltzmann equation with three-phonon, four-phonon and isotope scattering, and wave-like tunnelling between branches, on forces from r²SCAN+rVV10", "program": "The DFT code, phono3py 4.13 and FourPhonon 1.3, with our own scripts for the force constants", "known_error": "In our test of r²SCAN near 300 K on 44 crystals that are bonded in three dimensions, it lay typically 13% above single crystals' measured values and 50% above polycrystals', and one in ten was off by a factor of 2."}, "notes": ["The crystal is taken as perfectly ordered, and any mixing of its elements on one kind of site, as in a solid solution, would usually lower the conductivity, and greatly if their masses differ widely.", "The conductivity is a mean over directions, for the perfect lattice as it is at 0 K, whether or not that survives to this temperature.", "The force constants were fitted to the forces in 140 randomly displaced supercells, with Born charges found by perturbation theory with r²SCAN.", "The strongest bonds set the cubic forces' share, which says little of a loosely held atom.", "The carriers' medians are weighted by the heat that each mode carries, and that of the free path needn't be the product of the other two. These medians follow whichever modes still carry the heat, so more scattering can raise them.", "Branches are counted from the lowest at each wavevector.", "The phonons' mesh has 1,210 wavevectors, and a listed mode's share of the heat is that of all its equivalent wavevectors together. The modes nearest Γ also stand for the longer waves that the mesh misses, so their shares, and those of the lowest frequencies, depend on the mesh.", "Tunnelling between branches is in the conductivity, and is left out of the shares of the heat and of the medians.", "The grains' walls are taken to scatter every phonon.", "Wavevectors q are in the reciprocal axes of the conventional cell.", "The values leave out spin–orbit coupling."], "caution": "The crystal's structure or ground state is in some doubt; see the notes after the results.", "values": {"conductivity_W_per_m_K": 13, "conductivity_by_axis_W_per_m_K": {"a": 13, "b": 13, "c": 13}, "isotopically_pure_conductivity_W_per_m_K": 13, "conductivity_in_100_nm_grains_W_per_m_K": 4.8, "frequency_below_which_heat_is_carried_in_100_nm_grains_cm-1": {"50%": 51, "90%": 115}, "percent_of_heat_by_the_lowest_three_branches_in_100_nm_grains": 58, "lattice_thermal_diffusivity_mm2_per_s": 9.3, "isochoric_heat_capacity_MJ_per_m3_K": 1.41, "heat_carriers": {"median_free_path_nm": 280, "median_speed_km_per_s": 2.2, "median_lifetime_ps": 100, "percent_of_heat_capacity_that_carries_half_the_heat": 0.71}, "frequency_below_which_heat_is_carried_cm-1": {"50%": 34, "90%": 85}, "percent_of_heat_by_frequency_cm-1": {"0 to 20": 17, "20 to 40": 42, "40 to 60": 23, "60 to 80": 6, "80 to 100": 6, "100 to 120": 2, "over 120": 4}, "percent_of_heat_by_branch": {"1": 30, "2": 31, "3": 21, "4": 3, "5": 2, "6": 2, "7 to 24": 11}, "modes_that_carry_the_most_heat": [{"branch": 2, "at": "q = (1/11, 0, 0)", "equivalent_wavevectors": 4, "frequency_cm-1": 14, "speed_km_per_s": 2.7, "lifetime_ps": 700, "percent_of_heat": 4.2}, {"branch": 1, "at": "q = (1/11, 0, 0)", "equivalent_wavevectors": 4, "frequency_cm-1": 12, "speed_km_per_s": 2.4, "lifetime_ps": 830, "percent_of_heat": 4.0}, {"branch": 3, "at": "q = (1/11, 0, 1/5)", "equivalent_wavevectors": 8, "frequency_cm-1": 34, "speed_km_per_s": 4.2, "lifetime_ps": 140, "percent_of_heat": 3.9}, {"branch": 3, "at": "q = (1/11, 0, 0)", "equivalent_wavevectors": 4, "frequency_cm-1": 21, "speed_km_per_s": 4.1, "lifetime_ps": 270, "percent_of_heat": 3.8}, {"branch": 2, "at": "q = (1/11, 0, 1/5)", "equivalent_wavevectors": 8, "frequency_cm-1": 21, "speed_km_per_s": 2.6, "lifetime_ps": 290, "percent_of_heat": 3.2}, {"branch": 3, "at": "q = (1/11, 1/11, 1/5)", "equivalent_wavevectors": 8, "frequency_cm-1": 42, "speed_km_per_s": 4.2, "lifetime_ps": 91, "percent_of_heat": 2.2}, {"branch": 3, "at": "q = (1/11, 1/11, 0)", "equivalent_wavevectors": 4, "frequency_cm-1": 31, "speed_km_per_s": 4.2, "lifetime_ps": 160, "percent_of_heat": 2.1}, {"branch": 1, "at": "q = (0, 0, 1/5)", "equivalent_wavevectors": 2, "frequency_cm-1": 15, "speed_km_per_s": 2.6, "lifetime_ps": 530, "percent_of_heat": 1.8}], "heat_capacity_weighted_anharmonic_linewidth_percent_of_frequency": 0.76, "cubic_forces_at_classical_thermal_displacements_percent_of_harmonic": 19, "four_phonon_percent_of_heat_carrying_phonons_scattering": 11, "tunnelling_percent_of_conductivity": 1}, "structure": {"cell": {"a": 6.072, "c": 11.871}, "sites": [["Mg", "4a", 0, 0, 0], ["Sn", "4b", 0, 0, 0.5], ["As", "8d", 0.2499, 0.25, 0.125]], "relaxed_in": "r²SCAN+rVV10", "starting_structure": "a calculated one from the Materials Project"}, "ground_state": {"method": "r²SCAN+rVV10", "program": "dft", "energy_above_hull_meV_per_atom": 0, "magnetic_order": "none"}, "notes_on_the_results": {"notes": ["The conductivity would be 12% higher without four-phonon scattering, and unchanged in the relaxation-time approximation.", "Our own correction for the longest sound waves, which phono3py's mesh samples poorly, gives 14% of the conductivity.", "By the fitted force constants, the lowest optical mode at Γ is 65 cm⁻¹, moving the atoms mostly perpendicular to c, with 51% of its kinetic energy on As, 38% on Sn and 11% on Mg; and the lowest mode of the waves that double the cell, at q = (1/2, 1/2, 0), is 46 cm⁻¹, with 51% of its kinetic energy on Sn and 45% on As.", "A separate calculation of its harmonic spectrum, by frozen waves, found no imaginary mode at its own wavevectors.", "The remaining notes are on the crystal's structure and ground state.", "At its size, the gap in r²SCAN+rVV10 is typically 20 to 40% too narrow, by our tests, and can be under half the real one."]}, "run_times": {"this_property": ["Drawing of randomly displaced supercells: 1 s on 4 vCPUs (Intel Xeon).", "r²SCAN+rVV10 single point, 144 runs: from 10 s (24 atoms, 9 k-points) to 3.7 min (40 atoms, 16 k-points) on 4 vCPUs, summing to 87 min.", "r²SCAN DFPT permittivity and Born charges with their ground state (8 atoms, 5×5×5 k-mesh, 9×9×9 k-mesh for the density and further k-points of its own for the field's response): 2.4 min on 4 vCPUs (Intel Xeon 6975P-C).", "phono3py and FourPhonon, phonon Boltzmann transport with three-phonon scattering and randomly sampled four-phonon processes, after a fit of force constants to given forces (8 atoms, 1,210 three-phonon q-points): 2.4 min on 16 vCPUs (AMD EPYC).", "Together these used 6.6 vCPU-hours."]}}